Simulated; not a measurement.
{"formula": "CaCr4O8", "space_group": "R-3m", "property": "magnetocrystalline anisotropy and orbital moments", "method": {"name": "r²SCAN with spin–orbit coupling, by second variation with a local stand-in for r²SCAN's exchange–correlation kernel in the spins' response", "program": "dft", "known_error": "On 20 ferromagnetic metals in our tests, given their measured structures and orders, it had the measured easy direction for 15 and the anisotropy constant within a factor of two for 10, but another order can reverse its sign."}, "notes": ["These values belong to the calculated collinear order, which may well not be the real one, and another order would have others.", "The finest k-mesh has 1,960 points, with 97 empty bands and a smearing of 0.1 eV.", "An element's sites are numbered as they come in the structure.", "The remaining notes are on the crystal's structure and ground state.", "r²SCAN+U can choose the wrong magnetic order, or give one to a crystal that really has none."], "caution": "The crystal's structure or ground state is in some doubt; see the notes after the results.", "values": {"anisotropy_constant_MJ_per_m3": null}, "structure": {"cell": {"a": 5.809, "c": 16.529}, "sites": [["Ca", "3a", 0, 0, 0], ["Cr", "3b", 0, 0, 0.5], ["Cr", "9d", 0.5, 0, 0.5], ["O", "6c", 0, 0, 0.2229], ["O", "18h", 0.1645, 0.8355, 0.1052]], "relaxed_in": "r²SCAN+U (U = 1 eV on Cr)", "starting_structure": "a calculated one from the Alexandria database"}, "ground_state": {"method": "r²SCAN+U", "program": "dft", "energy_above_hull_meV_per_atom": 108, "magnetic_order": "ferromagnetic", "kind_of_order_is_decided_in_this_method": false}, "notes_on_the_results": {"notes": ["None of the figures below is given as a value, since it is an oxide or a halide that comes out as a metal, which is often false and then spoils the anisotropy.", "Spin–orbit coupling is added to the collinear state by second variation. In r²SCAN the spin moments within atomic spheres are Cr1 2.27, Cr2 2.05, O1 −0.09 μB. This calculation leaves out the U, so its moments and gap differ from the ground state's. The net spin moment gives μ₀M = 0.72 T.", "The spins come out lying in the plane at right angles to c. Along c they cost 0.100 meV per magnetic atom more, so K = −0.397 MJ/m³, to within about 0.028 from the k-points and their smearing.", "Orbital moments within atomic spheres, in second variation, with the spins along c and then along a, and positive where parallel to the atom's spin: Cr1 −0.030 and −0.032; Cr2 −0.030 and −0.038; O1 0.000 and 0.002 μB.", "The remaining notes are on the crystal's structure and ground state.", "The magnetic order is undecided, since the lowest states are too close to rank with confidence.", "The crystal comes out as a metal with its U, which suits insulators: a U favours moments, and an order of charges or orbitals that would open a gap can be missed."]}, "run_times": {"this_property": ["r²SCAN single point with force-theorem magnetic anisotropy, 2 runs (13 atoms, 245 k-points, spin-polarised): 39 s and 1.8 min (1,960-point k-mesh for the non-self-consistent bands) on 16 vCPUs (Intel Xeon).", "pymatgen, Ewald sums of magnetic dipoles: 1 s on 4 vCPUs (AMD EPYC).", "Together these used 38 vCPU-minutes."]}}